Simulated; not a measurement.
{"property": "adsorption energy", "adsorbate": "SiH2I2", "adsorbate_name": "diiodosilane", "adsorbate_formula": "H2I2Si", "surface": "a free sheet of graphene", "series": ["Adsorption of the disubstituted silanes, SiH2X2, on a free sheet of graphene, changing the group X", "Adsorption of SiH2I2 on layered materials, changing the material"], "definition": "The energy of the slab with one adsorbate, less those of the relaxed clean slab and the free adsorbate, so that a negative one means binding. It has no zero-point, thermal or spin–orbit term.", "method": "Plane-wave PAW DFT, with a dipole correction and Gaussian smearing of 0.2 eV, extrapolated to none. r²SCAN+rVV10 relaxed the slabs at a cutoff of 570 eV with a shifted 3×3 mesh. rev-vdW-DF2 and RPBE-D3 are self-consistent single points on those structures, at 510 eV. D3 is the dftd3 library's, with zero damping for RPBE. The free adsorbate is in a box, at Γ with 0.01 eV of smearing. The DFT code's cutoffs are the middle of a smooth edge, and its single points have its search for lower electronic states. The slab's runs have no spin.", "slab": "The sheet has the bulk crystal's lattice, and one atom is held so that it can't drift. Its cell has 50 C, and one adsorbate on one side, which is 0.77 per nm².", "search": "The learned potential PET-MAD with D3 and another learned potential proposed poses from 208 starts and 48 further moves. DFT took a few steps in 10 trials, and went on to relax 4. The search was for the whole molecule, and didn't look for its reactions, whose products may lie much lower. Starts were put in contact, so a barrier may lie between the gas and a structure here.", "known_errors": "Against 9 measured energies of hydrocarbons, N₂ and CO on graphite or graphene, r²SCAN+rVV10 passed our check. It missed them by 0.01 eV on average (3% of their mean), and changes between like cases by 0.02 eV (7%). The other methods' errors in the energies were 6% in rev-vdW-DF2 and 6% in RPBE-D3. None of those adsorbates had I or Si, so this case counts as unchecked. In 76 adsorptions of molecules on silicon and, less often, its oxide and nitride, mostly weak ones, the mean differences from our values corrected to CCSD(T) were 8% (0.05 eV) for r²SCAN+rVV10, 10% for rev-vdW-DF2, 12% for ωB97M-V, 15% for RPBE-D3 and 17% for HSE06-D3. In 70 random cases, two searches that were at least as thorough as this one differed by over 0.05 eV in five (by up to 1.2 eV, or about 50%), and in a sixth only one of them found a minimum with the molecule whole. So a lower structure is missed in a few per cent or more. In 25 cases, 1.3 to 2 times the area moved the energy by 0.02 eV on average (1%), and 0.19 at most. In 27 cases on nine crystalline faces, a slab half as thick again moved it by 0.01 eV on average (1%) and 0.08 at most, but on rutile TiO₂(110) the thickness moved it by up to 0.3 eV (12%).", "adsorption_energy_eV": {"r²SCAN+rVV10": -0.41, "rev-vdW-DF2": -0.41, "RPBE-D3": -0.41}, "agreement": "The 3 functionals agree on the sign. They span 0.00 eV, or 0% of r²SCAN+rVV10's value.", "in_r²SCAN+rVV10": {"geometry": {"about": "A bond here is a distance within 0.4 Å of the sum of two covalent radii, or 0.3 Å with H.", "binding": "No atom of it is within bonding distance of the surface, and it has no ordinary hydrogen bond.", "pair_that_comes_nearest_to_a_bond_ang": {"adsorbate I to surface C": 3.78}, "height_of_its_lowest_I_over_the_outermost_C_ang": 3.69, "its_most_changed_bonds_free_and_adsorbed_ang": {"I–Si": [[2.435, 2.438], [2.435, 2.438]], "Si–H": [[1.475, 1.476], [1.475, 1.476]]}, "largest_move_in_the_slab_but_for_H_ang": {"C": 0.02}, "shortest_distance_to_its_periodic_images_ang": 8.24}, "parts_of_the_energy_eV": {"straining_the_slab": 0.0, "straining_the_adsorbate": 0.0, "joining_the_two_in_those_shapes": -0.41}, "rVV10's_term_within_the_whole_eV": -0.28, "bader_charges_e": {"net_on_the_adsorbate's_atoms": 0.02}, "dipole_of_the_free_adsorbate_debye": 0.78, "work_function_clean_and_covered_eV": [4.27, 4.3], "vibrations": {"about": "Harmonic and unscaled. The slab is fixed. Modes against the surface are rough, and those under 100 cm⁻¹ aren't listed.", "free_per_cm": [2261, 2242, 929, 792, 664, 497, 395, 326], "adsorbed_per_cm": [2262, 2242, 926, 783, 657, 500, 391, 325], "change_of_zero_point_energy_on_adsorption_eV": 0.01}, "other_relaxed_structures": [{"binding": "No atom of it is within bonding distance of the surface, and it has no ordinary hydrogen bond.", "energy_from_the_same_zero_eV": -0.35}], "structure": {"about": "In Å, from the slab's nearest atom, with z along the outward normal.", "cell_ang": [[12.274, 0.0, 0.0], [-6.137, 10.629, 0.0], [0.0, 0.0, 21.0]], "adsorbate": ["Si 1.89 -1.16 3.82", "H 1.09 -0.65 2.69", "H 1.30 -0.78 5.11", "I 4.13 -0.21 3.69", "I 1.93 -3.60 3.69"], "nearest_atoms_of_the_slab": ["C 0.00 0.00 0.00", "C 0.00 -1.42 -0.01", "C 1.23 0.71 0.00", "C 1.23 -2.13 -0.02", "C 2.46 0.00 -0.02", "C 2.46 -1.42 -0.02", "C 1.23 -3.54 -0.02", "C -1.23 0.71 0.01", "C 4.91 0.00 -0.02", "C 2.46 -4.25 -0.02", "C -1.23 -2.13 0.00", "C 3.68 0.71 -0.02", "C 1.23 2.13 0.00"]}}, "orbital_levels_from_the_vacuum_eV": {"about": "An empty level within 1.2 eV of the vacuum is left out.", "r²SCAN+rVV10": {"free_adsorbate": {"highest_filled": -6.93, "lowest_empty": -2.03}}}, "runs_below": "They are those on the slab with its adsorbate, and any that ran out of memory. The references' had like inputs, and are left out with their warnings. The first steps were stopped after six on purpose, which the DFT code can call a failure.", "run_times": ["relaxations with a learned potential, and not DFT (55 atoms): 14 s on one shared H100.", "search for poses with the learned potential PET-MAD-S 1.6.0 and D3 (55 atoms): 1,097 s on 16 vCPUs (AMD EPYC).", "r²SCAN+rVV10 first steps from several poses in the DFT code, 3 runs (55 atoms): 388 to 964 s each on 8 vCPUs (AMD EPYC, Intel Xeon).", "r²SCAN+rVV10 relaxation, 4 runs (55 atoms): 46 to 292 s each on 8 vCPUs (AMD EPYC, Intel Xeon).", "r²SCAN+rVV10 forces at displaced structures, for vibrations, in the DFT code (55 atoms): 2,402 s on 8 vCPUs (Intel Xeon).", "r²SCAN+rVV10 single point, 2 runs (55 atoms): 38 to 78 s each on 8 vCPUs (AMD EPYC).", "rev-vdW-DF2 and RPBE single points (55 atoms): 64 s on 8 vCPUs (AMD EPYC)."]}